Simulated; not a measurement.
{"formula": "TiFe4Sn", "space_group": "F-43m", "property": "optical response and colour of a metal", "method": {"name": "r²SCAN", "program": "dft", "known_error": "In our tests on 21 metals, its reflectance near 633 nm missed the measured one by 4 percentage points in the median, but by 19 to 28 in copper, TiN and AuAl₂, and in an earlier test by 38 in VN."}, "notes": ["The spectrum is that of independent particles, without local fields or spin–orbit coupling. The free electrons' damping isn't calculated, but taken as 0.1 eV. The transitions between bands are smeared by 0.1 eV, and their lifetimes, which would smooth peaks and dips, are left out.", "A reflectance is a flat surface's at normal incidence, and the colour is that of its mirror reflection in daylight. They and ε are means over polarisations. The film is free-standing and has that mean ε, and the sunlight is AM1.5G. The sphere is far smaller than the wavelength, and a value for a range is a mean over photon energy.", "These are the figures of the magnetic order that is given, and can change much with that order. The plasma energy and colour can be far off if the moments are false.", "The lowest plasmon is taken as the first energy at which ε₁ rises through zero with an ε₂ under 2, or under 5 if that zero is sharp. The strongest peak of energy loss can lie far higher. Over 8 eV ε₁ often grazes zero, so the plasmon can be many eV wide, and another zero could have counted. Its energy hasn't been tested against measurement.", "The remaining notes are on the crystal's structure and ground state.", "r²SCAN puts the magnetic metals Cr, Fe and Co too low in energy beside many of their compounds, so one that has been made can seem unstable, most of all where that element is among its competing phases.", "r²SCAN can give a metal moments that are too large, or that the real one lacks, and can choose the wrong order."], "values": {"unscreened_plasma_energy_of_free_electrons_eV": 2.15, "lowest_plasmon_eV": 15.64, "interband_onset_eV": null, "reflectance_percent": {"450 nm": 54, "550 nm": 54, "633 nm": 57, "650 nm": 59}, "permittivity_at_633_nm": {"ε1": -2.0, "ε2": 23}, "interband_ε2": {"0.5 eV": 102, "0.75 eV": 55, "1 eV": 37, "1.25 eV": 28, "1.5 eV": 31, "2 eV": 22, "3 eV": 17, "5 eV": 7.4}, "plasmonic_quality_−ε1/ε2_at_633_nm": 0.09, "colour_CIELAB": {"L*": 79, "a*": 1, "b*": 0, "C*": 1}, "sunlight_absorbed_by_an_opaque_piece_percent": 41, "daylight_through_a_10_nm_film_percent": 20, "absorption_of_a_small_sphere_in_water_um2_per_um3": {"400 to 700 nm": 13, "700 to 1350 nm": 4.3}, "mean_interband_ε2_from_800_to_2500_nm": 45}, "structure": {"cell": {"a": 6.923}, "sites": [["Ti", "4a", 0, 0, 0], ["Fe", "16e", 0.6251, 0.6251, 0.6251], ["Sn", "4c", 0.25, 0.25, 0.25]], "relaxed_in": "r²SCAN", "starting_structure": "a calculated one from the Alexandria database"}, "ground_state": {"method": "r²SCAN", "program": "dft", "energy_above_hull_meV_per_atom": 6, "magnetic_order": "ferrimagnetic"}, "notes_on_the_results": {"notes": ["The mean ε₁ first rises through zero at 0.10 eV, but with an ε₂ of 373 that is too damped to count as a plasmon. The lowest zero that is sharp, or has little loss, is the plasmon at 15.64 eV.", "Up to 8 eV, the mean ε₂ of the transitions between bands has a local peak of 7.6 at 6.9 eV. It is already over 1 at 0.3 eV, the lowest energy that is looked at, so no onset is given. A clear window, in which it stays under 1 just above the plasmon, is looked for only where the plasmon lies under 5 eV.", "The absorption of a small sphere of it in water has no strong, clear peak between 0.5 and 5 eV, but rises to 71 μm² per μm³ by 5 eV. The sphere's plasmon needs ε₁ near −3.5 and a small ε₂."]}, "run_times": {"this_property": ["r²SCAN single point with independent-particle optics (6 atoms, 10×10×10 k-mesh, 102 bands, k·p interpolation between the k-points, spin-polarised): 84 s on 4 vCPUs (AMD EPYC)."]}}